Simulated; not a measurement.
{"formula": "SrHfS3", "space_group": "Pnma", "property": "elastic stiffness", "method": {"name": "r²SCAN, from the stresses under strains of about 1% with the atoms relaxed, at 0 K", "program": "dft", "known_error": "In our tests of r²SCAN on semiconductors and insulators without moments, the bulk modulus was typically 6% from the measured one (167 crystals), and the shear modulus 4%, mostly too high (57)."}, "notes": ["The constants are the independent ones, in Voigt's notation, with x along a and y in the plane of a and b.", "The first three moduli are a polycrystal's, as Hill's means of Reuss's and Voigt's bounds, and they give the sound speeds and the Debye temperature. The hydrostatic bulk modulus is a single crystal's, in the limit of zero pressure. The minimum conductivity is Cahill's estimate of what vibrations alone would carry in the same solid fully disordered, at high temperature, and isn't the crystal's.", "An elastically stable crystal can still have unstable vibrations.", "The values leave out spin–orbit coupling.", "The remaining notes are on the crystal's structure and ground state.", "A crystal with this formula and space group has been made, but this one began from another, predicted structure, and needn't have the same arrangement of atoms."], "structure": {"cell": {"a": 8.609, "b": 3.805, "c": 13.92}, "sites": [["Sr", "4c", 0.0616, 0.25, 0.1795], ["Hf", "4c", 0.3287, 0.25, 0.944], ["S", "4c", 0.2104, 0.25, 0.7853], ["S", "4c", 0.3354, 0.25, 0.5134], ["S", "4c", 0.4855, 0.25, 0.1048]], "relaxed_in": "r²SCAN", "starting_structure": "a calculated one from the Open Quantum Materials Database"}, "values": {"bulk_modulus_GPa": 58.6, "shear_modulus_GPa": 35.0, "young_modulus_GPa": 87.6, "poisson_ratio": 0.25, "elastically_stable": true, "elastic_constants_GPa": {"C11": 73.1, "C12": 36.5, "C13": 44.9, "C22": 139, "C23": 30.5, "C33": 103, "C44": 36.7, "C55": 30.5, "C66": 51.0}, "density_g_per_cm3": 5.28, "hydrostatic_bulk_modulus_GPa": 57.4, "bulk_modulus_bounds_GPa": [57.4, 59.8], "shear_modulus_bounds_GPa": [32.9, 37.2], "universal_anisotropy_index": 0.69, "bulk_over_shear_modulus": 1.67, "young_moduli_along_x_y_z_GPa": [49.3, 120, 74.7], "linear_compressibilities_along_x_y_z_per_TPa": [8.87, 3.84, 4.72], "longitudinal_sound_speed_km_per_s": 4.47, "transverse_sound_speed_km_per_s": 2.58, "mean_sound_speed_km_per_s": 2.86, "debye_temperature_K": 300, "minimum_lattice_thermal_conductivity_W_per_m_K": 0.67}, "ground_state": {"method": "r²SCAN", "program": "dft", "energy_above_hull_meV_per_atom": 0, "magnetic_order": "none"}, "notes_on_the_results": {"notes": ["The remaining notes are on the crystal's structure and ground state.", "At its size, the gap in r²SCAN is typically 20 to 40% too narrow, by our tests, and can be under half the real one."]}, "run_times": {"this_property": ["r²SCAN relaxation in a fixed cell for the elastic constants, 7 runs (20 atoms, 48 k-points): from 12 s (3 steps) to 24 s (5 steps) on 16 vCPUs (AMD EPYC), summing to 2.3 min."]}}